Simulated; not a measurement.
{"formula": "Hf3Zr7Ga3Sb3", "space_group": "P-62m", "property": "relaxed structure and formation energy", "method": {"name": "r²SCAN", "program": "dft", "known_error": "On alloys and other crystals with few anions or none in our tests, it missed measured formation enthalpies by 0.05 eV per atom and volumes by 1.5% on average. Its competing phases and elements may have used any of our builds. Put on one zero, their energies agreed within 0.13 meV per atom in nine of ten, but about one magnetic run in fifty ended in another state."}, "notes": ["A learned potential took the relaxation's first steps, and DFT finished it. No distortion of lower symmetry was looked for, except any that an order of spins or orbitals brings, so the crystal may be unstable against one.", "The values with spin–orbit coupling rest on a further run, with no atom moved. All the others leave it out.", "The hull is built from a list of measured and predicted phases of these elements, in the same method. Most of those were relaxed by a learned potential and then loosely by DFT, which in a few left the potential's cell as it was.", "In our tests the cohesive energies of 22 transition metals missed by 0.4 eV per atom on average, and a compound carries its elements' errors in proportion.", "The states at the Fermi level are averaged over about 0.1 eV.", "A label such as Zr1 counts that element's sites, in the structure's order.", "Our list of phases has no other structure of this formula, so none was compared."], "values": {"formation_energy_eV_per_atom": -0.665, "energy_above_hull_meV_per_atom": 64, "cohesive_energy_eV_per_atom": 5.36, "band_gap_eV": 0.0, "states_at_fermi_level_per_eV_per_atom": 0.47, "unenhanced_sommerfeld_coefficient_mJ_per_K2_per_mol_of_atoms": 1.11, "density_g_per_cm3": 8.6, "volume_Å3_per_atom": 21.09, "magnetic_order": "none", "formation_energy_with_spin_orbit_eV_per_atom": -0.665, "band_gap_with_spin_orbit_eV": 0.0, "states_at_fermi_level_with_spin_orbit_per_eV_per_atom": 0.48, "dimensions_of_bonding": 3, "is_polar": false, "nearest_neighbours_Å": {"Zr–Zr": 2.76, "Zr–Ga": 2.82, "Hf–Sb": 2.86}, "neighbours": {"Hf": "3 Sb (2 at 2.86 and 1 at 2.99 Å), 2 Ga at 3.07 Å, 8 Zr (4 at 3.50 and 4 at 3.51 Å) and 2 Hf at 3.51 Å", "Zr1": "3 Ga (2 at 2.82 and 1 at 3.00 Å), 2 Sb at 3.08 Å, 6 Zr (4 at 3.44 and 2 at 3.61 Å) and 4 Hf at 3.50 Å", "Zr2": "5 Zr (1 at 2.76, 1 at 2.92 and 3 at 3.44 Å), 3 Ga at 2.92 Å, 3 Sb at 2.93 Å and 3 Hf at 3.51 Å", "Ga": "7 Zr (2 at 2.82, 4 at 2.92 and 1 at 3.00 Å), 2 Hf at 3.07 Å and 2 Sb at 3.37 Å", "Sb": "3 Hf (2 at 2.86 and 1 at 2.99 Å), 6 Zr (4 at 2.93 and 2 at 3.08 Å) and 2 Ga at 3.37 Å"}, "lowest_mixture_of_other_formulas": [{"formula": "Hf3Zr3GaSb2", "space_group": "P-62m", "share_of_atoms": 0.562, "formation_energy_eV_per_atom": -0.699, "structure_is_from": "OQMD"}, {"formula": "Zr5GaSb2", "space_group": "I4/mcm", "share_of_atoms": 0.25, "formation_energy_eV_per_atom": -0.799, "structure_is_from": "our own calculations"}, {"formula": "ZrGa", "space_group": "I4_1/amd", "share_of_atoms": 0.188, "formation_energy_eV_per_atom": -0.724, "structure_is_from": "the Materials Project"}], "energy_above_that_mixture_meV_per_atom": 64}, "structure": {"cell": {"a": 8.285, "c": 5.676}, "sites": [["Hf", "3f", 0.2444, 0, 0], ["Zr", "3g", 0.7488, 0, 0.5], ["Zr", "4h", "1/3", "2/3", 0.2572], ["Ga", "3g", 0.3868, 0, 0.5], ["Sb", "3f", 0.6053, 0, 0]], "relaxed_in": "r²SCAN", "before_relaxation": {"source": "a calculated one, made by putting other elements into a structure from the Materials Project or the Crystallography Open Database and relaxing it with the learned potential PET-OMat", "space_group": "P-62m", "cell": {"a": 8.319, "c": 5.678}, "sites": [["Hf", "3f", 0.2421, 0, 0], ["Zr", "3g", 0.752, 0, 0.5], ["Zr", "4h", "1/3", "2/3", 0.2567], ["Ga", "3g", 0.3878, 0, 0.5], ["Sb", "3f", 0.6046, 0, 0]]}}, "notes_on_the_results": {"notes": ["The formation energy is relative to hcp Hf, ω-Zr (lower in r²SCAN than its usual form), α-Ga and rhombohedral Sb.", "No lower state came from starting with parallel or opposed spins."]}, "run_times": {"relaxation_and_ground_state": ["The learned potential PET-MAD, first guess at the structure, which DFT may not use (16 atoms): 11 s on 4 vCPUs (Intel Xeon).", "r²SCAN single point, 11 runs: from 23 s (16 atoms, 36 k-points, spin-polarised) to 3.4 min (32 atoms, 75 k-points, spin-polarised, light settings) on 4 vCPUs, summing to 16 min.", "r²SCAN relaxation, 2 runs (16 atoms): 46 s (175 k-points, 6 steps) and 82 s (324 k-points, 4 steps) on 4 vCPUs.", "r²SCAN single point with band energies (16 atoms, 175 k-points, bands at 78 k-points): 79 s on 4 vCPUs (AMD EPYC).", "r²SCAN single point with density of states (16 atoms, 80 k-points, 640-point k-mesh for the density of states): 71 s on 4 vCPUs (Intel Xeon Platinum 8488C).", "r²SCAN+SOC single point with density of states (16 atoms, 80 k-points, 640-point k-mesh for the density of states): 2.0 min on 4 vCPUs (Intel Xeon 6975P-C).", "Together these used 92 vCPU-minutes."]}}